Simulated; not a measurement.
{"formula": "Ca2YbSbBr3", "space_group": "P4/mmm", "property": "electric field gradients and quadrupole couplings", "method": {"name": "r²SCAN+rVV10", "program": "dft", "known_error": "In our tests on 74 crystals, 83 quadrupole couplings of various elements lay typically 10% from the measured ones, and within 25% four times in five, though small ones can be far off."}, "notes": ["The gradients are for atoms at rest. Vzz is the tensor's principal value of largest size. A coupling is the size of eQVzz/h, for the isotope's tabulated quadrupole moment Q (Stone, IAEA, INDC(NDS)-0833, 2021). A site's number counts its element's sites in the structure's order.", "Spin–orbit coupling is left out, which can move the gradients at and beside Yb and Sb. In our tests it moved some heavy elements' by next to nothing, and Bi's in Bi₂Se₃ by over half.", "The remaining notes are on the crystal's structure and ground state.", "r²SCAN binds trivalent Yb too weakly, by about 0.6 eV for each Yb atom beyond its usual error, and divalent YbCl₂ by 0.4, in our tests against measurement.", "r²SCAN puts ytterbium's filled 4f states too high, so the real gap may be much wider than r²SCAN's.", "With spin–orbit coupling a gap in r²SCAN+rVV10 is usually too narrow, so it needn't be nearer the real one than the gap without."], "structure": {"cell": {"a": 6.04, "c": 6.047}, "sites": [["Ca", "2e", 0, 0.5, 0.5], ["Yb", "1a", 0, 0, 0], ["Sb", "1b", 0, 0, 0.5], ["Br", "1d", 0.5, 0.5, 0.5], ["Br", "2f", 0, 0.5, 0]], "relaxed_in": "r²SCAN+rVV10", "starting_structure": "a calculated one from the Open Quantum Materials Database"}, "values": {"sites": {"Ca": {"Vzz_1e21_V_per_m2": -4.54, "asymmetry": 0.01, "isotope": "43Ca", "quadrupole_coupling_size_MHz": 4.48, "highest_NQR_line_MHz": 0.96}, "Yb": {"Vzz_1e21_V_per_m2": null}, "Sb": {"Vzz_1e21_V_per_m2": 0.125, "asymmetry": 0.0, "isotope": "121Sb", "quadrupole_coupling_size_MHz": 1.64, "highest_NQR_line_MHz": 0.491}, "Br1": {"Vzz_1e21_V_per_m2": -11.7, "asymmetry": 0.0, "Vzz_axis": "along c", "isotope": "79Br", "quadrupole_coupling_size_MHz": 87.3, "highest_NQR_line_MHz": 43.6}, "Br2": {"Vzz_1e21_V_per_m2": -12.3, "asymmetry": 0.17, "Vzz_axis": "at right angles to c", "isotope": "79Br", "quadrupole_coupling_size_MHz": 91.7, "highest_NQR_line_MHz": 46.1}}}, "ground_state": {"method": "r²SCAN+rVV10", "program": "dft", "energy_above_hull_meV_per_atom": 20, "magnetic_order": "none"}, "notes_on_the_results": {"notes": ["In 10²¹ V/m², Vzz comes out as −21.5 (asymmetry 0.00) at Yb. That isn't given as a value, since the f shell may be partly filled, and this calculation can't be relied on for which of its orbitals are filled.", "By Löwdin's projections, Br1's p orbital along the axis of Vzz holds 1.90 electrons, and the two across it 1.80 each on average; Br2's p orbital along the axis of Vzz holds 1.86 electrons, and the two across it 1.78 each on average. These counts move charge from anions to cations, so they compare only between sites with like neighbours, and to about 0.03 electron. In our tests an imbalance of under 0.2 electron followed the gradient poorly.", "The remaining notes are on the crystal's structure and ground state.", "Spin–orbit coupling takes the ground state's density of states at the Fermi level from 0.00 to 1.68 per eV per atom."]}, "run_times": {"this_property": ["r²SCAN+rVV10 single point with electric field gradients (7 atoms, 180 k-points): 38 s on 4 vCPUs (Intel Xeon).", "r²SCAN+rVV10 single point (7 atoms, 180 k-points): 36 s on 4 vCPUs (Intel Xeon).", "Together these used 4.9 vCPU-minutes."]}}